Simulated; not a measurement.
{"formula": "Ag2Mo2O7", "space_group": "C2/m", "property": "spin–orbit splittings at the band edges", "method": {"name": "r²SCAN with spin–orbit coupling", "program": "dft", "known_error": "In our tests on 11 semiconductors with no atom heavier than tellurium, r²SCAN's split-off energies were typically 5% under the measured ones (in Carrier and Wei, arXiv:cond-mat/0403409), while its gaps are usually too narrow, and its spin splittings have had only one test against measurement (Sakano et al., arXiv:1205.3005)."}, "notes": ["The bands, and so the gap, were made self-consistent with spin–orbit coupling, with no atom moved.", "The crystal has an inversion, which with time reversal keeps every level twofold, so no band's spins are split.", "Coordinates of k are in the reciprocal axes of the conventional cell.", "The remaining notes are on the crystal's structure and ground state.", "r²SCAN puts Cu's and Ag's filled d levels too high, so such a compound's gap is typically 0.8 to 1.5 eV too narrow, and can close."], "caution": "The crystal's structure or ground state is in some doubt; see the notes after the results.", "values": {"r²SCAN_gap_without_the_coupling_eV": 2.19, "r²SCAN_gap_with_the_coupling_eV": 2.16, "valence_top_at": "near k = (0.33, 0.5, −0.17)", "conduction_bottom_at": "near k = (0.54, 0.01, −0.2)", "valence_spin_splitting_meV": 0, "valence_spin_splitting_coefficient_α_eV_Å": 0, "conduction_spin_splitting_meV": 0, "conduction_spin_splitting_coefficient_α_eV_Å": 0}, "measured": ["Measured on Ag2Mo2O7 (P-1): band gap 2.63 eV (diffuse reflectance)."], "structure": {"cell": {"a": 7.443, "b": 8.647, "c": 5.481, "beta": 101.52}, "sites": [["Ag", "4g", 0, 0.2967, 0], ["Mo", "4i", 0.2335, 0, 0.4213], ["O", "2c", 0, 0, 0.5], ["O", "4i", 0.3994, 0, 0.6971], ["O", "8j", 0.2483, 0.1653, 0.2427]], "relaxed_in": "r²SCAN", "starting_structure": "a calculated one from the Alexandria database"}, "ground_state": {"method": "r²SCAN", "program": "dft", "energy_above_hull_meV_per_atom": 22, "magnetic_order": "none"}, "notes_on_the_results": {"notes": ["Without the coupling, neither edge is a threefold level that lies clear of the other bands, so no split-off energy is given.", "The remaining notes are on the crystal's structure and ground state.", "The crystal lies 22 meV per atom above another structure of this formula, one from Alexandria in space group P-1."]}, "run_times": {"this_property": ["r²SCAN+SOC single point with band energies (11 atoms, 54 k-points, with a search for the band edges over many further k-points): 8 s on 16 vCPUs (Intel Xeon)."]}}